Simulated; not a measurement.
{"formula": "NdAl3(BO3)4", "space_group": "C2/c", "property": "refractive index and optical absorption", "method": {"name": "r²SCAN by independent particles, moved to HSE06's gap, without excitons, local fields, phonons or spin–orbit coupling", "program": "our DFT code", "known_error": "We have no test with 4f electrons held in the core, and in our tests on 54 other crystals with direct gaps over 1.2 eV, it missed the refractive index measured below the gap by 3% on average."}, "notes": ["The 4f electrons of Nd are held in the core, so every transition from or to them is missing, and the real crystal can absorb light below these onsets.", "The onsets share the error of HSE06's gap. In our tests on 19 crystals other than halides to which it gave over 6 eV, HSE06 missed the measured gap, mostly an edge of absorption, by 0.65 eV on average, and was usually too narrow.", "The remaining notes are on the crystal's structure and ground state.", "Nd is calculated as trivalent, with its 4f electrons held in the core, so their moment and levels are left out. Its PAW file is pslibrary's, regenerated with an added f projector that was set by agreement with VASP.", "The gap in r²SCAN is usually too narrow, but the 4f levels that are left out, above all Pr's and Tb's, can really lie inside a wide gap, and make the real one narrower still."], "values": {"refractive_index_at_long_wavelengths": 1.73, "electronic_permittivity": 2.99, "refractive_index_at_589_nm": 1.74, "refractive_index_at_589_nm_by_polarisation": {"at 30° from c": 1.7, "along b": 1.76, "at 43° from a": 1.77}, "birefringence_at_long_wavelengths": 0.074, "birefringence_at_589_nm": 0.076, "abbe_number": 75, "onset_of_direct_absorption_at_1_per_μm_eV": 7.21, "onset_above_band_gap_eV": 0.3, "onset_of_direct_absorption_at_10_per_μm_eV": 8.06, "direct_absorption_at_589_nm_per_μm": 0, "efficiency_of_an_ideal_solar_cell_0.5_μm_thick_by_direct_absorption_percent": 0.0}, "measured": ["Measured on NdAl3(BO3)4 (huntite, R32): refractive index 1.79 (in the basal plane)."], "structure": {"cell": {"a": 7.262, "b": 9.364, "c": 11.132, "beta": 103.38}, "sites": [["Nd", "4e", 0, 0.0374, 0.25], ["Al", "4e", 0, 0.5894, 0.25], ["Al", "8f", 0.0556, 0.2505, 0.5286], ["B", "8f", 0.1929, 0.3151, 0.2221], ["B", "8f", 0.2483, 0.4711, 0.9943], ["O", "8f", 0.0613, 0.2435, 0.1369], ["O", "8f", 0.0956, 0.099, 0.9387], ["O", "8f", 0.0951, 0.3978, 0.9256], ["O", "8f", 0.1602, 0.2628, 0.7053], ["O", "8f", 0.187, 0.4581, 0.2423], ["O", "8f", 0.2494, 0.1191, 0.4963]], "relaxed_in": "r²SCAN", "starting_structure": "a calculated one from the Materials Project"}, "ground_state": {"method": "r²SCAN", "program": "our DFT code", "energy_above_hull_meV_per_atom": 0, "magnetic_order_without_4f_moments": "none"}, "notes_on_the_results": {"notes": ["Every transition is moved up by 1.19 eV, which makes the least direct gap 6.90 eV, as in HSE06. That is also its band gap.", "The transition across r²SCAN's least direct gap, at Γ, is weak: its Kane energy 2|p|²/m is 0.08 eV, as a mean over polarisations. The first transition at that point whose mean Kane energy is 1 eV or more lies 1.91 eV higher.", "Direct absorption that is under 1 per μm, but can still matter in a thick piece, begins at the least direct gap of 6.90 eV.", "Some polarisation reaches 1 per μm at 7.18 eV, and at 7.47 eV all of them do, a spread of 0.29 eV. The first polarisation lies at 43° from a and the last at 29° from c, 89° apart.", "Up to 14 eV, the mean ε₂, smoothed by 0.1 eV, has a peak of 4.0 at 10.3 eV."]}, "run_times": {"this_property": ["Our DFT code, HSE06 single point with band energies (40 atoms, 18 k-points, bands at 4 k-points): 2.4 min on 16 vCPUs (AMD EPYC).", "Our DFT code, r²SCAN single point with independent-particle optics (40 atoms, 45 k-points, 212 bands, k·p interpolation between the k-points): 40 s on 16 vCPUs (AMD EPYC).", "Our DFT code, r²SCAN single point with independent-particle optics (40 atoms, 45 k-points, 1 k-point for the optics, 78 empty bands): 10 s on 16 vCPUs (AMD EPYC).", "Together these used 52 vCPU-minutes."]}}